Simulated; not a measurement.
{"formula": "RbAuHfTe3", "space_group": "P2_1/m", "property": "electric field gradients and quadrupole couplings", "method": {"name": "r²SCAN+rVV10", "program": "dft", "known_error": "These runs use's own PAW data, which differ from the ground state's."}, "notes": ["The gradients are for atoms at rest. Vzz is the tensor's principal value of largest size. A coupling is the size of eQVzz/h, for the isotope's tabulated quadrupole moment Q (Stone, IAEA, INDC(NDS)-0833, 2021). A site's number counts its element's sites in the structure's order.", "Spin–orbit coupling is left out, which can move the gradients at and beside Au, Hf and Te. In our tests it moved some heavy elements' by next to nothing, and Bi's in Bi₂Se₃ by over half.", "The remaining notes are on the crystal's structure and ground state.", "The ground state's two gaps alone don't show whether spin–orbit coupling has inverted the bands.", "Without spin–orbit coupling, a narrow gap in r²SCAN+rVV10 of a compound of Sb, Te, Hg or Tl can be too wide as well as too narrow."], "caution": "Some of these results are doubtful; see the notes after them.", "structure": {"cell": {"a": 8.961, "b": 4.175, "c": 10.864, "beta": 112.66}, "sites": [["Rb", "2e", 0.2404, 0.25, 0.2126], ["Au", "2e", 0.4192, 0.25, 0.892], ["Hf", "2e", 0.7997, 0.25, 0.3282], ["Te", "2e", 0.4077, 0.25, 0.6384], ["Te", "2e", 0.7645, 0.25, 0.0597], ["Te", "2e", 0.9534, 0.25, 0.6247]], "relaxed_in": "r²SCAN+rVV10", "starting_structure": "a calculated one from the Alexandria database"}, "values": {"sites": {"Rb": {"Vzz_1e21_V_per_m2": -2.09, "asymmetry": 0.27, "isotope": "87Rb", "quadrupole_coupling_size_MHz": 6.74, "highest_NQR_line_MHz": 3.41}, "Au": {"Vzz_1e21_V_per_m2": 3.87, "asymmetry": 0.76, "Vzz_axis": "at 57° to its shortest bond (to Te)", "isotope": "197Au", "quadrupole_coupling_size_MHz": 51.2, "highest_NQR_line_MHz": 28.0}, "Hf": {"Vzz_1e21_V_per_m2": -11.7, "asymmetry": 0.16, "isotope": "177Hf", "quadrupole_coupling_size_MHz": 953, "highest_NQR_line_MHz": 204}, "Te1": {"Vzz_1e21_V_per_m2": 30.7, "asymmetry": 0.32}, "Te2": {"Vzz_1e21_V_per_m2": -24.5, "asymmetry": 0.99}, "Te3": {"Vzz_1e21_V_per_m2": -9.23, "asymmetry": 0.11}}}, "ground_state": {"method": "r²SCAN+rVV10", "program": "dft", "energy_above_hull_meV_per_atom": 0, "magnetic_order": "none"}, "notes_on_the_results": {"notes": ["By Löwdin's projections in the DFT code, Au's d orbitals hold 9.74 electrons, and dxy + dx²−y² − (dxz + dyz)/2 − dz² is +0.01, with z along the axis of Vzz. These counts move charge from anions to cations, so they compare only between sites with like neighbours, and to about 0.03 electron. A positive imbalance makes Vzz more positive, but uneven p orbitals, which aren't counted, often outweigh it.", "The gradient at Au is less sure than the known error says. Those of linear gold(I) were 11 to 38% too small, and those of square-planar gold(III) up to 1.9 mm/s off, most of all where the measured one is near zero.", "Where the asymmetry is near 1, Vzz's sign and axis say little."]}, "run_times": {"this_property": ["r²SCAN+rVV10 single point with electric field gradients (12 atoms, 120 k-points): 30 s on 4 vCPUs (Intel Xeon).", "r²SCAN+rVV10 single point (12 atoms, 120 k-points): 26 s on 16 vCPUs (Intel Xeon).", "Together these used 8.9 vCPU-minutes."]}}